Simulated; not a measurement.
{"material": "amorphous Sb₃₆Ge₁₉Te₂₈S₁₇", "nominal_atomic_percent": {"Ge": 19.0, "S": 17.0, "Sb": 36.0, "Te": 28.0}, "how_its_cells_were_made": "A learned potential (a NEP) cooled 6 melts of about 100 atoms (starting temperature 1200 K) at 0.7 K/ps, under 0.3 GPa, and another, PET-MAD, annealed them. VASP, in r²SCAN+rVV10 without spin, then relaxed each glass's atoms and volume at 0 K. The melts were cooled under a load, which was chosen to bring six trial glasses near their measured densities. So fast a quench leaves more disorder than a real glass has, and the composition may really crystallise or unmix.", "cell": "Number 2 of 6. One cell's values scatter about the glass's.", "atoms_in_the_cell": {"Ge": 19, "S": 17, "Sb": 36, "Te": 28}, "structure": {"method": "A learned potential's quench, last relaxed in r²SCAN+rVV10 by our DFT code.", "cubic_cell_side_angstrom": 14.59, "positions_angstrom": {"Ge": [[5.73, 13.83, 3.79], [4.24, 8.15, 10.23], [6.4, 7.87, 13.28], [1.8, 0.41, 12.48], [1.22, 1.04, 6.61], [9.22, 8.41, 0.95], [2.63, 7.84, 8.28], [10.01, 13.13, 11.42], [4.36, 10.93, 7.88], [13.52, 10.29, 5.95], [1.5, 13.44, 4.14], [3.96, 11.07, 1.89], [2.52, 9.49, 5.07], [13.72, 3.76, 3.62], [13.11, 8.7, 0.94], [7.89, 5.23, 5.18], [2.38, 1.13, 3.52], [4.93, 2.55, 1.35], [9.53, 7.35, 3.17]], "S": [[5.84, 6.55, 10.52], [14.52, 9.44, 2.51], [5.66, 9.86, 9.63], [0.31, 0.35, 1.1], [3.22, 2.0, 5.51], [12.7, 6.55, 1.47], [6.96, 1.61, 0.75], [4.25, 0.42, 2.35], [1.91, 14.27, 10.35], [13.03, 13.31, 13.4], [9.12, 7.78, 10.11], [1.47, 7.31, 4.94], [1.93, 12.12, 2.43], [12.69, 8.13, 9.27], [4.22, 8.84, 6.69], [3.65, 8.83, 3.05], [5.19, 11.64, 3.79]], "Sb": [[10.56, 13.43, 6.52], [11.42, 8.88, 4.55], [13.65, 13.22, 5.25], [6.55, 0.59, 12.71], [9.91, 4.77, 3.49], [8.14, 12.02, 0.15], [10.74, 6.95, 8.35], [12.79, 5.73, 13.7], [5.74, 0.02, 6.35], [11.04, 10.33, 0.44], [7.24, 7.39, 8.63], [12.58, 11.98, 11.33], [14.16, 7.86, 7.25], [6.88, 12.03, 6.76], [2.31, 11.14, 11.6], [8.33, 3.69, 0.13], [0.76, 13.06, 14.17], [3.95, 1.76, 13.34], [9.64, 9.25, 6.77], [1.55, 7.58, 2.49], [5.28, 11.47, 11.75], [8.94, 11.87, 4.67], [14.49, 3.41, 9.75], [4.49, 4.1, 11.71], [11.45, 9.5, 12.32], [8.74, 13.1, 8.79], [11.75, 1.86, 12.49], [8.43, 1.4, 8.76], [0.98, 4.88, 13.54], [2.69, 4.49, 5.17], [2.16, 1.75, 9.05], [12.46, 0.18, 1.55], [6.9, 5.64, 1.68], [0.02, 2.41, 12.4], [11.11, 2.56, 8.46], [4.9, 2.68, 9.07]], "Te": [[1.28, 5.77, 10.88], [8.99, 6.64, 13.65], [7.32, 3.62, 11.96], [5.83, 4.08, 3.87], [12.53, 1.38, 4.14], [4.71, 6.0, 14.49], [5.72, 13.75, 10.15], [12.3, 12.26, 2.99], [11.11, 4.14, 10.87], [12.9, 0.61, 9.3], [0.07, 3.9, 6.23], [6.79, 9.38, 1.03], [8.4, 1.33, 5.93], [3.29, 8.68, 12.64], [1.57, 3.32, 2.33], [3.96, 5.0, 7.73], [11.77, 11.06, 7.82], [8.21, 14.0, 2.9], [11.88, 3.23, 0.39], [14.19, 8.53, 13.18], [12.38, 6.4, 5.49], [5.45, 13.02, 14.34], [2.85, 13.25, 6.4], [7.5, 7.87, 4.79], [1.62, 10.41, 8.99], [9.63, 14.39, 13.85], [8.07, 4.77, 7.76], [8.56, 10.88, 12.1]]}}, "density": {"method": "The volume that VASP's r²SCAN+rVV10 gave after the learned potential's quench.", "known_error": "It was about 4% under the measured density in 32 chalcogenide glasses and films.", "g_per_cm3": 5.28}, "thermal_conductivity": {"method": "Calculated by the harmonic theory of Allen and Feldman, in r²SCAN+rVV10 without spin, by our plane-wave PAW DFT code. That relaxed the cell's atoms again at its volume, to 0.003 eV/Å, and found its force constants by perturbation theory, at 300 eV and Γ. They were interpolated to 4×4×4 wavevectors, with the long-ranged forces of the Born charges. A mode's diffusivity sums its couplings to the others by the heat flux, and we gave that sum's delta function a Gaussian's standard deviation of 0.35 meV, which is four spacings of the lower half of the modes. The modes have Bose–Einstein statistics, and the structure is frozen at every temperature. Anharmonicity, the long free paths of sound waves, any electrons' heat and a film's interfaces are left out.", "known_error": "It usually reads low, and it failed its check on changes. For about 35 chalcogenide glasses and films at room temperature, it gave a median of about 0.75 of the measured value, and 0.6 to 1.15 for eight in ten. Most bulk selenides read about 0.7, as did Ge₂Sb₂Te₅, the best-measured film, while one laboratory's films and two Te-rich glasses mostly read high. It followed the changes among bulk Ge–Ga–Se glasses, but among like tellurides it did worse than assuming none. Other temperatures are unchecked, and many such glasses soften or crystallise below 600 K.", "at_300_k_w_per_m_k": 0.152, "along_x_y_and_z_at_300_k_w_per_m_k": [0.158, 0.15, 0.147], "by_temperature_w_per_m_k": {"100 K": 0.14, "150 K": 0.147, "200 K": 0.149, "250 K": 0.151, "300 K": 0.152, "400 K": 0.152, "500 K": 0.153, "600 K": 0.153}}, "dielectric_response": {"method": "Perturbation theory in r²SCAN+rVV10 by our DFT code, on one shifted k-point, with the ions' part from the harmonic modes at Γ. One soft mode can dominate that part in a cell.", "known_error": "These weren't checked against measurements, and defect levels in a quenched cell's gap can inflate them. In 99 chalcogenide cells the electronic constant was a median 6% above that of a method in VASP, and the static one 9%. In this cell, the program warned that the k-points may be too few for this response.", "electronic_dielectric_constant": 19.5, "static_dielectric_constant": 39.2, "mean_born_charges_e": {"Ge": 2.16, "S": -2.54, "Sb": 1.82, "Te": -2.27}}, "run_times": ["r²SCAN+rVV10 relaxation, perturbation theory with a field and Allen–Feldman sums in our DFT code (100 atoms): 1,004 s on 16 vCPUs (AMD EPYC)."]}